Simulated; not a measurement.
{"what": "Modifying a surface, as before an etch: added HF, on fluorinated rutile SnO₂(110), with 4.7 terminal F and 4.7 bridging F per nm²", "coverage": "4 HF molecules in the cell, which is 3.1 per nm², or 2/3 for each (1×1) cell of the unreconstructed face", "series": "The coverage changes, through 1, 2, 4, 6 and 8 in the cell.", "method": "Plane-wave PAW DFT in our DFT code, with a smooth cutoff centred on 570 eV, a Γ-centred 2×2 mesh, a dipole correction, and Gaussian smearing of 0.02 eV, extrapolated to zero. Slabs and gases were relaxed in r²SCAN+rVV10. RPBE, rev-vdW-DF2 and HSE06 are single points on the r²SCAN+rVV10 structures and lattice, and of those only rev-vdW-DF2 has dispersion. The cell keeps the untreated lattice, so a modified layer can be strained. Energies have no zero-point, thermal or spin–orbit terms, and none is a barrier. Each slab's energy had a search for lower electronic states, spin-polarised ones included (a lighter one in HSE06). Each gas is the lowest of a few shapes, in each functional's own lowest spin, which needn't be the measured ground state.", "starting_surface": "Sn₄₈F₂₄O₈₄, over 128.8 Å². The slab was cut from the bulk crystal, with 4 trilayers, of which the lowest 2 are held. Some of the top layer's O were each exchanged for two F, at places that were sought with the learned potential PET-MAD and ranked in r²SCAN+rVV10. Its back has the same ending, which is held too. Binding on this face changes with the number of layers. On the bare slab, split water is bound about 0.1 eV (6%) more weakly than with five or six.", "search": "Basin hopping with short anneals, on the learned potentials PET-MAD-XS and PET-MAD-S (1.6), which have no spin, tried 7,778 structures, with the added atoms on the surface, in its bonds and beneath it. From the lowest, 200 more were tried on another learned potential. The lowest structures at a neighbouring coverage (after a further search) were also tried here, first on a learned potential. The surface's own atoms could move, but none was added or lost. A structure didn't count if a molecule had come off (but for a hydride that hydrogen bonds hold), if two like added atoms had bonded, if one lay among the held atoms, or if it stood over 6 Å above the starting top. DFT calculated 20 of them and relaxed 14, with PET-MAD-S choosing the optimiser's steps. The lowest in this cell needn't be the real surface's form, nor one that it can reach.", "known_errors": "This surface's values haven't been checked against measurements. On elemental metals, r²SCAN+rVV10 overbound 14 measured adatoms by a mean 12% of their bonds (0.41 eV), and RPBE erred by 5%. Against nine measured enthalpies of reactions among main-group gases, the bare electronic energies were off by a mean 2% (0.16 eV) in r²SCAN+rVV10, 8% in RPBE, 5% in rev-vdW-DF2 and 2% in HSE06. Against four of tungsten's fluorides, which also lack spin–orbit coupling, r²SCAN+rVV10 overbound by a mean 7% (0.9 eV). Removal energies haven't been checked against measurements, and aren't etch rates. They can jump by several eV between coverages, with how well the hole heals. Of about 1,600 whose remaining atoms another calculation also reached, a fifth were over 10% lower with the rest in its lowest known form. RPBE's removal energies can be far below the others'. In one test each on Si, TiN and HfO₂, relaxing the slabs in RPBE at its own volume raised them by 1, 5 and 19% (up to 0.65 eV), which closed under a fifth of that difference. A second search, twice as hard and from another seed, ended over 0.05 eV a cell above or below the first in 3 of 78 plain overlayers, and in 33 of 76 rebuilt layers. Those 33 differed by a median 3% of the mean reaction energy (0.04 eV), and four by over 10%. On the same structures and one k-point, VASP differed from our DFT code by a mean 0.7% in both 173 reaction energies (0.01 eV) and 100 removal energies (0.03 eV). Lower structures can still have been missed. A rebuilt layer's shift of levels depends on the structure that its search ended in, which all the methods share. In 76 such layers a second search moved it by a mean 22% (0.24 eV) in r²SCAN+rVV10, and by up to 2 eV, with a change of sign. It moved 78 plain overlayers' shifts by a mean 4%, and seven of those by 0.05 to 0.5 eV.", "lowest_structure_in_r²SCAN+rVV10": "Back bonds broken in the cell: 5 (1 of them to the starting surface's bridging OH, NHₓ or F). Added atoms that lie beneath a neighbour, other than H on N, O or a halogen: 1. Atoms other than H, N, O, S and halogens that lie over 1.2 Å from the starting places that they best match: 1 Sn (up to 4.1 Å; 1 lifted by over 1.5 Å, and at most 3.5). Still whole: 1 of the 4 HF.", "reaction_energies_eV (negative is downhill)": [{"reaction": "HF(g) → HF(surface, split or whole)", "mean_from_the_starting_surface": {"r²SCAN+rVV10": -0.57, "RPBE": -0.3, "rev-vdW-DF2": -0.48, "HSE06": -0.42}, "methods_on_its_sign": "they agree", "mean_from_2_to_4_in_the_cell": {"r²SCAN+rVV10": -0.65, "RPBE": -0.59, "rev-vdW-DF2": -0.61, "HSE06": -0.58}}], "taking_off_an_atom": {"about": "The energy to take one atom of the surface into the gas, alone or with ligands from within 5 Å. PET-MAD-S ranked up to 12 unlike atoms that have enough within that reach, mostly with only their own and the nearest others, and DFT relaxed what the easiest of those left behind. That had no further search, so each value is an upper bound on its reaction's energy in this cell. A lone atom was taken from a modified site. Bonds and moves are net changes, since a like atom can drop into the hole. Only these products were tried.", "from_this_surface": [{"leaves_as": "SnF₄(g)", "its_unpaired_electrons_in_r²SCAN+rVV10": 0, "energy_eV": {"r²SCAN+rVV10": 1.72, "RPBE": 0.28, "rev-vdW-DF2": 1.2, "HSE06": 1.0}, "methods_on_the_sign": "they agree", "bonds_cut": {"Sn–F": 2, "F–H": 1}, "net_bonds_gained_by_the_rest": {"F–H": 1}, "its_ligands": "It had 4 of its 4 ligands already.", "atoms_tried": 6, "largest_move_of_the_rest_Å": 1.47}, {"leaves_as": "H₂O(g)", "its_unpaired_electrons_in_r²SCAN+rVV10": 0, "energy_eV": {"r²SCAN+rVV10": 2.12, "RPBE": 1.49, "rev-vdW-DF2": 1.89, "HSE06": 1.99}, "methods_on_the_sign": "they agree", "bonds_cut": {"Sn–O": 2, "O–H": 1}, "net_bonds_gained_by_the_rest": {"Sn–F": 2, "F–H": -1}, "its_ligands": "It had 1 of its 2 ligands, and took 1 from other atoms.", "atoms_tried": 9, "largest_move_of_the_rest_Å": 3.19}]}, "the_modified_layer": {"about": "All in r²SCAN+rVV10, as means over each group. For the surface's own atoms, two numbers are the values before and after the modification. Bonds are judged by distance. A back bond joins two of the starting surface's atoms, other than H and terminal groups, and counts as broken once it's 25% longer or another atom has gone into it. ICOHP (more negative for a stronger covalent bond, and not a bond energy) and the bond order ICOBI come from our DFT code's own, still provisional projection, and compare only between bonds of the same elements. Bader's charges are left out where their basins are in doubt. Löwdin's depend on the projection, and show only trends.", "added_atoms": [{"atoms": "2 F, bonded to 1 Sn", "height_over_those_Å": 1.13, "Bader_charge_e": -0.68, "Löwdin_charge_e": -0.51, "F–Sn": {"length_Å": 1.882, "ICOHP_eV": -6.36, "ICOBI": 0.65}}, {"atoms": "1 F, bonded to 1 Sn, with at least one of those over 0.6 Å above it", "height_over_those_Å": -0.72, "Bader_charge_e": -0.71, "Löwdin_charge_e": -0.5, "F–Sn": {"length_Å": 1.927, "ICOHP_eV": -5.53, "ICOBI": 0.53}}, {"atoms": "1 F, bonded to 1 H and 1 Sn", "height_over_those_Å": 0.2, "Bader_charge_e": -0.73, "Löwdin_charge_e": -0.42, "F–Sn": {"length_Å": 2.063, "ICOHP_eV": -3.82, "ICOBI": 0.34}, "F–H": {"length_Å": 1.077, "ICOHP_eV": -6.62, "ICOBI": 0.44}}, {"atoms": "3 H, bonded to 1 O", "height_over_those_Å": 0.72, "Bader_charge_e": 0.65, "Löwdin_charge_e": 0.42, "H–O": {"length_Å": 0.987, "ICOHP_eV": -9.13, "ICOBI": 0.74}}, {"atoms": "1 H, bonded to 2 F", "height_over_those_Å": 0.05, "Bader_charge_e": 0.75, "Löwdin_charge_e": 0.47, "H–F": {"length_Å": 1.142, "range_Å": [1.08, 1.21], "ICOHP_eV": -5.63, "ICOBI": 0.38}}], "lowest_and_highest_added_atom_over_the_starting_top_Å": [-2.98, 2.75], "mean_distance_to_the_nearest_like_added_atom_Å": {"H": 3.14, "F": 2.87}, "the_surface's_atoms": [{"atoms": "1 F, bonded to 1 H of the added atoms", "rise_Å": 0.03, "Bader_charge_e": [-0.7, -0.73], "change_of_Löwdin_charge_e": 0.06}, {"atoms": "3 O, bonded to 1 H of the added atoms", "rise_Å": 0.11, "Bader_charge_e": [-1.3, -1.27], "change_of_Löwdin_charge_e": 0.09, "back_bonds_an_atom": {"before": 3.0, "kept": 2.0, "broken": 1.0}, "kept_back_bonds": {"to": "Sn", "length_Å": [2.076, 2.084], "ICOHP_eV": [-4.51, -4.32], "ICOBI": [0.468, 0.454]}}, {"atoms": "1 lifted Sn, bonded to 4 F of the added atoms", "rise_Å": 3.47, "Bader_charge_e": [2.68, 2.81], "change_of_Löwdin_charge_e": 0.27, "back_bonds_an_atom": {"before": 6.0, "kept": 1.0, "broken": 5.0}, "kept_back_bonds": {"to": "F", "length_Å": [2.08, 2.168], "ICOHP_eV": [-3.74, -3.04], "ICOBI": [0.34, 0.27]}}], "broken_back_bonds_in_the_cell": 5}, "levels_eV": {"about": "The edges are the highest filled and lowest empty levels on the mesh, from the vacuum over the top face. The whole slab's are often states of its untreated back, so the upper half's take only levels with a third or more of their weight above about the starting slab's middle, and can jump by 1 eV or more as a level crosses that share. They are a thin slab's, which may be surface states, and aren't the bulk's ionisation energy or electron affinity.", "edges": {"r²SCAN+rVV10": {"before": {"whole_slab": [-9.94, -7.77], "upper_half": [-9.94, -7.77]}, "after": {"whole_slab": [-9.7, -7.69], "upper_half": [-9.7, -7.69]}}, "HSE06": {"before": {"whole_slab": [-10.94, -7.65], "upper_half": [-10.94, -7.65]}, "after": {"whole_slab": [-10.65, -7.56], "upper_half": [-10.65, -7.56]}}}, "rise_of_the_vacuum_level_over_the_held_atoms'_potential": {"r²SCAN+rVV10": -0.07, "RPBE": -0.06, "rev-vdW-DF2": -0.08, "HSE06": -0.08}}, "other_structures": {"others_that_r²SCAN+rVV10_relaxed_to_within_0.01_to_0.2_eV_a_cell": 3, "some_with_other_sites_or_bonds (which needn't be the next lowest)": [{"r²SCAN+rVV10_energy_above_this_one_eV_a_cell": 0.19, "added_atoms": "4 H bonded to 1 F; 3 F bonded to 1 H; 1 F bonded to 1 H and 1 Sn. Broken bonds of the surface's own: 0."}]}, "structure": {"about": "Relaxed in r²SCAN+rVV10, in Cartesian Å, and without its 84 deepest atoms.", "cell": [[11.709, 0.0, 0.0], [4.018, 10.997, 0.0], [0.0, 0.0, 34.0]], "added": ["F 7.59 0.36 18.80", "F 12.96 8.74 18.30", "F 10.38 9.28 17.28", "H 9.53 9.67 16.73", "F 9.73 0.13 16.70", "H 9.51 0.48 15.16", "H 3.69 8.84 15.04", "H 15.00 10.44 13.07"], "others": ["Sn 12.21 10.22 17.42", "F 7.17 0.56 16.09", "F 8.60 10.07 16.08", "F 9.69 2.91 16.06", "F 6.05 8.22 16.06", "F 12.42 4.58 16.06", "F 3.37 6.42 16.05", "F 12.60 9.10 15.61", "F 0.23 0.01 15.41", "F 2.65 1.84 15.30", "F 5.23 3.67 15.27", "F 7.89 5.52 15.25", "F 10.51 7.36 15.21", "O 9.23 0.79 14.25", "O 3.91 8.43 14.19", "Sn 9.79 2.81 14.17", "Sn 12.42 4.60 14.16", "Sn 6.00 8.23 14.15", "Sn 3.33 6.40 14.15", "O 5.11 1.10 14.13", "O 7.67 2.91 14.10", "Sn 7.17 0.91 14.08", "Sn 8.57 10.09 14.06", "O 12.98 6.60 14.06", "O 6.54 10.25 14.05", "O 11.85 2.58 14.05", "Sn 1.25 0.88 14.04", "O 8.07 8.09 14.04", "O 2.78 4.40 14.04", "O 5.42 6.23 14.03", "O 10.35 4.79 14.02", "O 10.60 9.93 14.01", "Sn 6.55 4.58 13.94", "Sn 3.91 2.74 13.94", "Sn 9.22 6.44 13.92", "Sn 11.90 8.31 13.87", "O 2.59 1.78 12.73", "O 5.25 3.64 12.70", "O 7.88 5.49 12.70", "O 13.14 9.23 12.68", "O 15.72 10.99 12.68", "O 10.52 7.37 12.67", "O 9.77 2.74 12.09", "O 3.32 6.44 12.08", "O 5.93 8.26 12.08", "O 12.41 4.59 12.07", "O 7.18 0.92 12.04", "O 8.56 10.11 12.02", "Sn 11.10 3.67 10.79", "Sn 13.71 5.51 10.77", "Sn 4.62 7.34 10.77", "Sn 7.24 9.17 10.75", "Sn 8.49 1.84 10.75", "Sn 5.86 0.00 10.73", "O 3.18 3.81 10.72", "O 5.81 5.65 10.71", "O 12.26 1.98 10.70", "O 4.67 1.68 10.70", "O 8.42 7.49 10.70", "O 9.92 5.35 10.69", "O 7.30 3.52 10.69", "Sn 13.11 9.17 10.69", "O 6.06 10.85 10.68", "O 12.54 7.17 10.65", "Sn 2.61 1.83 10.65", "O 3.47 9.02 10.64", "O 11.03 9.32 10.64", "Sn 7.86 5.50 10.63", "Sn 5.24 3.67 10.63", "O 9.65 0.17 10.63", "Sn 10.49 7.34 10.63", "Sn 15.71 10.99 10.62"]}, "run_times": ["r²SCAN+rVV10 relaxation of the starting surface in our DFT code, with other functionals' single points (156 atoms): 1,119 s on 16 vCPUs (AMD EPYC).", "r²SCAN+rVV10 relaxations of a gas in our DFT code, with other functionals' single points, 3 runs (2 to 5 atoms): 247 to 1,851 s each on 8 vCPUs (AMD EPYC, Intel Xeon).", "relaxations with the treatment undone, on the learned potential PET-MAD-S (1.6): 71 s on 16 vCPUs (Intel Xeon).", "HSE06 single points in our DFT code, from r²SCAN+rVV10's states, 2 runs (156 to 161 atoms): 3,638 to 3,916 s each on 32 vCPUs (AMD EPYC, Intel Xeon).", "basin hopping on the learned potentials PET-MAD-XS and PET-MAD-S (1.6), 3 runs (164 atoms): 4,157 to 5,832 s each on 16 vCPUs (AMD EPYC).", "random changes to structures, with no calculation: 11 s on 4 vCPUs (Intel Xeon).", "relaxations with a learned potential, and not DFT, 2 runs (164 atoms): 4 to 17 s each on one shared H100.", "r²SCAN+rVV10 relaxations of a coverage's candidates in our DFT code, with other functionals' single points (164 atoms): 7,280 s on 16 vCPUs (Intel Xeon).", "r²SCAN+rVV10 relaxations of the surfaces that products leave behind, in our DFT code, with other functionals' single points (161 atoms): 4,428 s on 16 vCPUs (Intel Xeon)."]}